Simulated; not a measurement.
{"formula": "V4CoIr3", "space_group": "I4/mmm", "property": "plasma frequency and Fermi velocity", "method": {"name": "r²SCAN", "program": "The DFT code and BoltzTraP2 26.3.1", "known_error": "In our tests on 28 metals, its plasma frequencies missed the measured ones by 13% in the median and were mostly too high, most of all in the magnets Fe and FeSn, at 1.7 and 2.6 times the measured."}, "notes": ["BoltzTraP2 interpolated the bands from 6132 irreducible k-points. The sums over the Fermi surface are at 300 K, without spin–orbit coupling, averaged over magnetic domains. The plasma frequency is Drude's, unscreened. All electrons are taken to have one mean free path λ, which isn't calculated. Correlations that make electrons heavier are left out.", "These are the figures of the magnetic order that is given, and can change much with that order.", "The remaining notes are on the crystal's structure and ground state.", "r²SCAN puts the magnetic metals Cr, Fe and Co too low in energy beside many of their compounds, so one that has been made can seem unstable, most of all where that element is among its competing phases.", "r²SCAN can give a metal moments that are too large, or that the real one lacks, and can choose the wrong order."], "caution": "The crystal's structure or ground state is in some doubt; see the notes after the results.", "values": {"plasma_frequency_eV": 3.73, "rms_fermi_velocity_1e5_m_per_s": 2.98, "resistivity_times_mean_free_path_1e-16_ohm_m2": 11.3, "lowest_plasma_frequency_eV": 3.09, "highest_plasma_frequency_eV": 4.02, "resistivity_times_mean_free_path_along_best_axis_1e-16_ohm_m2": 9.55, "resistivity_times_mean_free_path_along_worst_axis_1e-16_ohm_m2": 18.2}, "structure": {"cell": {"a": 3.861, "c": 14.275}, "sites": [["V", "8g", 0, 0.5, 0.1222], ["Co", "2a", 0, 0, 0], ["Ir", "2b", 0, 0, 0.5], ["Ir", "4e", 0, 0, 0.248]], "relaxed_in": "r²SCAN", "starting_structure": "a calculated one from the Alexandria database"}, "ground_state": {"method": "r²SCAN", "program": "dft", "energy_above_hull_meV_per_atom": 84, "magnetic_order": "antiferromagnetic"}, "notes_on_the_results": {"notes": ["The plasma frequency is 4.02 eV in the ab plane and 3.09 along c, with a root mean square of 3.73. On their own k-mesh, these sums have 0.80 states per eV and atom at the Fermi level.", "The resistivity times λ is 9.55 × 10⁻¹⁶ Ω m² in the ab plane and 18.2 along c, with a harmonic mean of 11.3.", "The remaining notes are on the crystal's structure and ground state.", "In its magnetic order, a distortion strains the crystal by up to 0.5% and shifts atoms by up to 0.03 Å, which is averaged out in the structure that is given."]}, "run_times": {"this_property": ["r²SCAN single point with band energies, 31 runs (16 atoms, 588 k-points, spin-polarised): from 56 s (bands at 113 k-points) to 2.5 min (bands at 337 k-points) on 16 vCPUs, summing to 48 min.", "BoltzTraP2, band interpolation and Boltzmann transport, 4 runs (16 atoms, 32 bands): from 8 s (113 irreducible k-points) to 24 s (2,018 irreducible k-points) on 4 vCPUs (AMD EPYC), summing to 49 s.", "BoltzTraP2, band interpolation and Boltzmann transport (16 atoms, 32 bands, 6,132 irreducible k-points): 2.2 min on 32 vCPUs (AMD EPYC).", "Together these used 14 vCPU-hours."]}}